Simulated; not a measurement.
{"formula": "Li4MnNp3Se8", "space_group": "R-3m", "property": "magnetic ground state among collinear orders", "method": {"name": "r²SCAN", "program": "dft", "known_error": "On compounds of Ce, Yb and the actinides in our tests, it told rightly whether a magnet has a net moment or is an antiferromagnet in 29 of 41, and gave moments to 30 of 43 that have no magnetic order."}, "notes": ["The moments are spins alone, and a site's is that within a sphere whose radius is about 0.4 of its atom's shortest bond.", "A label such as Se1 counts that element's sites, in the structure's order.", "The values with spin–orbit coupling rest on a further run, with no atom moved and the spins started along c. All the others leave it out. A small change in an actinide's spin doesn't show that the coupling matters little.", "A partly filled 5f shell has several states in r²SCAN, and a calculation can end in one that is up to 0.1 eV per atom above the lowest, with another gap and another ranking of the magnetic orders.", "The moments on neptunium are the spins alone, without the orbital moment, which opposes the spin and is usually as large or larger. The real moments on neptunium, and their order, may be quite different, or they may vanish.", "Plain r²SCAN's moments in the antiferromagnetic metals that we tested were about right where the measured ones are large, but 1 to 2 μB too high where those are about 2 μB or less. Plain r²SCAN also gives moments, small or large, to many metals that have no magnetic order.", "Without a U, r²SCAN can turn an insulating sulfide or selenide with moments into a metal, as r²SCAN did GaV₄S₈ in our tests, though most such metals had no gap in HSE06 either."], "caution": "Some of these results are doubtful; see the notes after them.", "structure": {"cell": {"a": 8.12, "c": 19.513}, "sites": [["Li", "3a", 0, 0, 0], ["Li", "9e", 0.5, 0, 0], ["Mn", "3b", 0, 0, 0.5], ["Np", "9d", 0.5, 0, 0.5], ["Se", "6c", 0, 0, 0.2528], ["Se", "18h", 0.1619, 0.8381, 0.5839]], "relaxed_in": "r²SCAN", "starting_structure": "a calculated one from the Alexandria database"}, "values": {"magnetic_order": "antiferromagnetic", "kind_of_order_is_decided_in_this_method": true, "net_moment_μB_per_formula_unit": 0.0, "site_moments_μB": {"Mn": [4.48, -4.48], "Np": [3.5, -3.5], "Se1": [0.06, -0.06], "Se2": [0.07, -0.07]}, "with_spin_orbit": {"sizes_of_spin_moments_μB": {"Mn": 4.48, "Np": 3.35}}, "without_it_on_the_same_k_points": {"sizes_of_spin_moments_μB": {"Mn": 4.48, "Np": 3.5}}, "list_of_orders": [{"order": "the ground state's order (spins opposed in all of the Mn–Np pairs at 4.06 Å and none at 6.91 Å)", "energy_meV_per_magnetic_atom": -9.4}, {"order": "parallel spins", "energy_meV_per_magnetic_atom": 0}, {"order": "spins opposed in none of the Mn–Np pairs at 4.06 Å and all at 6.91 Å", "energy_meV_per_magnetic_atom": 0.5}, {"order": "spins opposed in 2/3 of the Mn–Np pairs at 4.06 Å and 2/3 at 6.91 Å", "energy_meV_per_magnetic_atom": 18.2}, {"order": "Mn opposed to Np (spins opposed in all of the Mn–Np pairs at 4.06 Å and all at 6.91 Å)", "energy_meV_per_magnetic_atom": 124}]}, "ground_state": {"method": "r²SCAN", "program": "dft", "energy_above_hull_meV_per_atom": 13}, "notes_on_the_results": {"notes": ["By their coarse meshes of k-points, the list's energies can be several meV off.", "Spins are opposed in all of the Mn–Np pairs at 4.06 Å and in none of the Np–Np pairs at 4.06 Å.", "This is the lowest state found from seven collinear starts. The list's distances and energies, per Mn or Np atom, are from rougher runs with fewer k-points, on the structure relaxed from parallel spins. With the full k-points, and relaxed only where that promised a gain, this state lies 9.6 meV per Mn or Np atom below parallel spins. Relaxing this order promised next to no gain, so its structure is the one to which the parallel start relaxed. The list leaves out further states, from +34 up.", "The Mn ions lie on a symmetry axis and, by a rough count from the net moment, may have their d level partly filled, and no run started from a Jahn–Teller distortion that alternates from ion to ion. So r²SCAN could have missed a gap that needs such a distortion, or an order of the orbitals or charges.", "The ground state's Fermi level lies about 0.3 eV below a gap of about 0.8 eV, with 2 holes between them for every 32 atoms. r²SCAN puts the filled 5f levels of neptunium too high and the empty ones too low, which can close a gap."]}}